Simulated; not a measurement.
{"formula": "EuGd2O4", "space_group": "Fd-3m", "property": "orbital make-up of the electronic states", "method": {"name": "r²SCAN, with Löwdin's projections of the states", "program": "our DFT code", "known_error": "In our tests on 61 crystals, our DFT code and VASP agreed within 0.05 eV on a centre and 1 point on a share nine times in ten, but another choice of orbitals often changes a share by 10 to 60% of itself, and typically moves a centre by 0.1 eV, or by 0.3 for an early metal's d and 0.7 for a metal's p."}, "notes": ["Our DFT code projects the states on free atoms' orbitals, made orthogonal by Löwdin's method, and our own script averages over energy, so counts and shares are approximate.", "A shell's centre is the mean energy of the middle 80% of its filled states, over all its element's atoms, and its marks are the means around their 10% and 90% points. Its count includes its share of the bonds, so a formally empty shell has one too.", "What a shell has below the lowest energy that is counted, as in the 2s bands of N, O and F, is left out, so its count can be short.", "r²SCAN puts Gd's filled 4f states about 3 eV too high, and its empty ones too low.", "Energies are from the valence-band top, and states are counted down to −12 eV. A shell may have gaps between its marks, so its centre is a mean and needn't be a level. Weight in a distant band can pull a mark far out, and the centre too.", "The shares of the highest filled and the lowest empty state are means over any states that are degenerate with them. Those within 0.3 eV can differ, since a flatter band nearby can outweigh that state.", "The rest of the states lies in shells that aren't named, such as most elements' outer s, or in no orbital, as between the atoms. Most metals' empty p shells aren't projected on, so their neighbours' counts and shares take in part of that weight.", "The d shells of Eu and Gd are wide enough to take in part of the neighbours' states, so their weight in the filled states can be too high.", "These states are calculated without spin–orbit coupling, which would split Eu 4f and Gd 4f.", "The remaining notes are on the crystal's structure and ground state.", "r²SCAN can make the volume of a compound of divalent Eu 5% too small.", "r²SCAN puts europium's filled 4f states too high, so the real gap may be much wider than r²SCAN's.", "r²SCAN can choose the wrong magnetic order, or give one to a crystal that really has none."], "caution": "The crystal's structure or ground state is in some doubt; see the notes after the results.", "values": {"filled_shells": {"Eu 5d": {"electrons_per_atom": 0.9, "centre_eV": -5.11, "lower_mark_eV": -6.0, "upper_mark_eV": -3.6}, "Eu 4f": {"electrons_per_atom": 6.9, "centre_eV": -0.1, "lower_mark_eV": -0.2, "upper_mark_eV": 0.0}, "Gd 5d": {"electrons_per_atom": 1.2, "centre_eV": -5.43, "lower_mark_eV": -6.1, "upper_mark_eV": -4.4}, "Gd 4f": {"electrons_per_atom": 7.1, "centre_eV": -5.38, "lower_mark_eV": -5.8, "upper_mark_eV": -4.5}, "O 2p": {"electrons_per_atom": 4.9, "centre_eV": -4.97, "lower_mark_eV": -6.0, "upper_mark_eV": -3.9}}, "shares_within_0.3_eV_of_the_valence_band_top_percent": {"Eu 4f": 97, "O 2p": 1, "Gd 5d": 1, "Eu 5d": 1, "the rest": 1}, "shares_within_0.3_eV_of_the_conduction_band_bottom_percent": {"Gd 5d": 61, "Eu 5d": 12, "Eu 4f": 5, "Gd 4f": 5, "O 2p": 4, "the rest": 12}, "shares_of_the_highest_filled_state_percent": {"Eu 4f": 91, "O 2p": 1, "Gd 5d": 1, "Eu 5d": 1, "the rest": 5}, "shares_of_the_lowest_empty_state_percent": {"Gd 5d": 80, "Eu 5d": 17, "O 2p": 3, "the rest": 1}}, "structure": {"origin_choice": 2, "cell": {"a": 9.862}, "sites": [["Eu", "8a", 0.125, 0.125, 0.125], ["Gd", "16d", 0.5, 0.5, 0.5], ["O", "32e", 0.2647, 0.2647, 0.2647]], "relaxed_in": "r²SCAN", "starting_structure": "a calculated one from the Open Quantum Materials Database"}, "ground_state": {"method": "r²SCAN", "program": "our DFT code", "energy_above_hull_meV_per_atom": 36, "magnetic_order": "antiferromagnetic", "kind_of_order_is_decided_in_this_method": false}, "notes_on_the_results": {"notes": ["The remaining notes are on the crystal's structure and ground state.", "Another structure of this formula, one built by analogy with a form of EuY₂O₄, in space group Pnma, lies 12 meV per atom below the crystal.", "The magnetic order is undecided, since the lowest states are too close to rank with confidence.", "The gap depends on the order: in r²SCAN and on the same k-points, another state, with a net moment of 7.0 μB per formula unit, has a gap that is 0.15 eV narrower."]}, "run_times": {"this_property": ["Our DFT code, r²SCAN single point with density of states (14 atoms, 5×5×5 k-mesh, 10×10×10 k-mesh for the density of states, spin-polarised): 5.0 min on 16 vCPUs (Intel Xeon)."]}}